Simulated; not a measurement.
{"formula": "Mn2Co", "space_group": "Cmcm", "property": "altermagnetism and spin splitting", "method": {"name": "r²SCAN", "program": "dft", "known_error": "Its classing of a given order agreed with a second analysis for all 137 antiferromagnets in our tests, so it is as sure as the calculated order and structure."}, "notes": ["These values belong to the calculated collinear order, which may well not be the real one, and another order would have others.", "The remaining notes are on the crystal's structure and ground state.", "r²SCAN puts the magnetic metals Cr, Fe and Co too low in energy beside many of their compounds, so one that has been made can seem unstable, most of all where that element is among its competing phases.", "r²SCAN can give a metal moments that are too large, or that the real one lacks, and can choose the wrong order.", "r²SCAN's large moments on Mn made several metals' volumes over 5% too large in our tests."], "caution": "The crystal's structure or ground state is in some doubt; see the notes after the results.", "structure": {"cell": {"a": 2.982, "b": 12.168, "c": 4.101}, "sites": [["Mn", "4c", 0, 0.0771, 0.25], ["Mn", "4c", 0, 0.7488, 0.25], ["Co", "4c", 0, 0.4132, 0.25]], "relaxed_in": "r²SCAN", "starting_structure": "a calculated one from the Alexandria database"}, "values": {"is_altermagnet": false, "largest_spin_moment_within_a_sphere_μB": 3.33}, "ground_state": {"method": "r²SCAN", "program": "dft", "energy_above_hull_meV_per_atom": 63, "magnetic_order": "antiferromagnetic"}, "notes_on_the_results": {"notes": ["In the calculated order, spins are parallel out to 2.50 Å, and opposed in all of the Mn2–Mn2 pairs at 2.54 Å and in none of the Co–Mn1 pairs at 2.54 Å. An element's sites are numbered as they come in the structure. The real crystal's pattern can be another.", "It isn't an altermagnet, since a translation takes one spin's atoms to the other's, which makes the two spins' bands the same at every k-point. None of the orders that were searched is one.", "The remaining notes are on the crystal's structure and ground state.", "The crystal's relaxation moved far from the starting structure.", "The crystal lies 63 meV per atom above another structure of this formula, one from our own calculations in space group I4/mmm."]}}